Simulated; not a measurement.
{"formula": "SrPd4Sb2", "space_group": "P4_2/mnm", "property": "relaxed structure and formation energy", "method": {"name": "r²SCAN", "program": "dft", "known_error": "On compounds other than oxides and halides in our tests, it missed measured formation enthalpies by 0.06 eV per atom and volumes by 1.6% on average. Its competing phases and elements may have used any of our builds. Put on one zero, their energies agreed within 0.13 meV per atom in nine of ten, but about one magnetic run in fifty ended in another state."}, "notes": ["A learned potential took the relaxation's first steps, and DFT finished it. No distortion of lower symmetry was looked for, except any that an order of spins or orbitals brings, so the crystal may be unstable against one.", "The values with spin–orbit coupling rest on a further run, with no atom moved. All the others leave it out.", "The hull is built from a list of measured and predicted phases of these elements, in the same method. Most of those were relaxed by a learned potential and then loosely by DFT, which in a few left the potential's cell as it was.", "In our tests the cohesive energies of 22 transition metals missed by 0.4 eV per atom on average, and a compound carries its elements' errors in proportion.", "The states at the Fermi level are averaged over about 0.1 eV.", "The formation energy is relative to fcc Sr (ferromagnetic in r²SCAN, unlike the real metal; the moments lower that metal by about 8 meV per Sr atom), fcc Pd (ferromagnetic in r²SCAN, unlike the real metal; the moments lower that metal by about 10 meV per Pd atom) and rhombohedral Sb.", "Our list of phases has no other structure of this formula, so none was compared."], "values": {"formation_energy_eV_per_atom": -0.669, "energy_above_hull_meV_per_atom": 31, "cohesive_energy_eV_per_atom": 4.0, "band_gap_eV": 0.0, "states_at_fermi_level_per_eV_per_atom": 0.46, "unenhanced_sommerfeld_coefficient_mJ_per_K2_per_mol_of_atoms": 1.09, "density_g_per_cm3": 8.91, "volume_Å3_per_atom": 20.16, "magnetic_order": "none", "formation_energy_with_spin_orbit_eV_per_atom": -0.664, "band_gap_with_spin_orbit_eV": 0.0, "states_at_fermi_level_with_spin_orbit_per_eV_per_atom": 0.47, "dimensions_of_bonding": 3, "is_polar": false, "nearest_neighbours_Å": {"Pd–Sb": 2.68, "Sr–Sb": 3.25}, "neighbours": {"Sr": "6 Sb (2 at 3.25 and 4 at 3.31 Å) and 12 Pd (8 at 3.60 and 4 at 3.62 Å)", "Pd": "3 Sb (2 at 2.68 and 1 at 2.74 Å), 6 Pd (1 at 2.90, 4 at 2.93 and 1 at 3.02 Å) and 3 Sr (2 at 3.60 and 1 at 3.62 Å)", "Sb": "6 Pd (4 at 2.68 and 2 at 2.74 Å) and 3 Sr (1 at 3.25 and 2 at 3.31 Å)"}, "lowest_mixture_of_other_formulas": [{"formula": "SrPd3Sb2", "space_group": "C2/m", "share_of_atoms": 0.555, "formation_energy_eV_per_atom": -0.769, "structure_is_from": "Alexandria"}, {"formula": "Sr2Pd9Sb3", "space_group": "Cmcm", "share_of_atoms": 0.353, "formation_energy_eV_per_atom": -0.657, "structure_is_by_analogy": true}, {"formula": "Pd8Sb3", "space_group": "R-3c", "share_of_atoms": 0.092, "formation_energy_eV_per_atom": -0.45, "structure_is_from": "the Materials Project"}], "energy_above_that_mixture_meV_per_atom": 31}, "structure": {"cell": {"a": 8.223, "c": 4.173}, "sites": [["Sr", "2a", 0, 0, 0], ["Pd", "8i", 0.1533, 0.587, 0], ["Sb", "4f", 0.2791, 0.2791, 0]], "relaxed_in": "r²SCAN", "before_relaxation": {"source": "a calculated one from the Alexandria database", "space_group": "P4_2/mnm", "cell": {"a": 8.283, "c": 4.201}, "sites": [["Sr", "2a", 0, 0, 0], ["Pd", "8i", 0.1552, 0.5864, 0], ["Sb", "4f", 0.2791, 0.2791, 0]]}}, "notes_on_the_results": {"notes": ["The relaxed crystal is itself among the listed phases, one from Alexandria.", "No lower state came from starting with parallel spins."]}, "run_times": {"relaxation_and_ground_state": ["The learned potential PET-MAD, first guess at the structure, which DFT may not use (14 atoms): 15 s on 4 vCPUs (AMD EPYC).", "r²SCAN single point, 5 runs (14 atoms): from 15 s (32 k-points, spin-polarised) to 20 s (108 k-points, light settings) on 4 vCPUs, summing to 84 s.", "r²SCAN relaxation, 2 runs (14 atoms): 37 s (160 k-points, 6 steps) and 41 s (300 k-points, 3 steps) on 4 vCPUs (Intel Xeon).", "r²SCAN single point with band energies (14 atoms, 160 k-points, bands at 103 k-points): 22 s on 16 vCPUs (AMD EPYC).", "r²SCAN single point with density of states (14 atoms, 64 k-points, 512-point k-mesh for the density of states): 37 s on 4 vCPUs (Intel Xeon 6975P-C).", "r²SCAN+SOC single point with density of states (14 atoms, 64 k-points, 512-point k-mesh for the density of states): 34 s on 16 vCPUs (AMD EPYC).", "Together these used 29 vCPU-minutes."]}}